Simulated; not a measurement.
{"material": "amorphous Si₀.₈Hf₀.₂O₂ on 4H-SiC", "family": "amorphous insulators on GaN and silicon carbide", "design": {"channel": "4H-SiC", "host": "Si", "guest": "Hf", "share": 0.2, "nitrogen": 0}, "what": "one periodic stack of amorphous Si₀.₈Hf₀.₂O₂ and 4H-SiC(0001), with two interfaces", "formula": "Hf7C120H24O82Si148", "method": "Quenched from the melt with the learned potential PET-MAD, and partly relaxed in r²SCAN with the channel's inner planes held. The barriers use this stack's line-up, HSE06 edges for the channel, and dielectric-dependent PBE0 edges for the vibrating glass. The channel is two mirrored halves, whose backs are capped with hydrogen and face each other across a gap.", "check_against_measurements": {"summary": "Barriers for holes were compared with 18 photoemission values from three groups, mostly of simple oxides on GaN. A change of insulator within one group's values was 0.63 eV off, against 1.03 eV for predicting no change, but among the metal oxides alone it was hardly better than predicting no change. Barriers for electrons failed the same check (1.6 eV off, no better than no change), and oxynitrides, the interface's own dipole and the other properties are unchecked.", "properties": {"barrier for holes": {"bar": "missed, with an error in a change of 0.63 eV, where 0.5 was allowed and predicting no change gives 1.03", "least_change_taken_as_resolved": "0.65 eV"}}, "failed": {"barrier for electrons": "an error in a change of 1.63 eV, against a bar of 0.50 and 1.60 for predicting no change"}}, "known_limit": "Against 12 measured cases on GaN and SiC, ten of this method's conduction edges were within about 0.8 eV, as often high as low. MgO's was about 3 eV too low, and that of an oxide of Al and Ti 1.5 eV too high. So a change in the barrier for electrons between insulators was no better than predicting none.", "caveats": ["By our own rule, a cell is partly crystallised if its cations' strongest Bragg peak is over half a perfect crystal's. Glassy ones have 0.15 to 0.4 of it, and some lie between.", "The hybrid's gaps of these glasses can miss those of real films by about 2 eV either way. Silica's is 9.9 eV against a measured 8.9 (Afanas'ev and Stesmans, 2000), and MgO's barriers on GaN are 2.3 eV for holes and 0.1 for electrons, against a measured 1.2 and 2.8 (Supardan and colleagues, 2019)."], "against_photoemission": "This very pair wasn't compared. In the check's SiO₂ on 4H-SiC, the insulator's conduction edge over the channel's valence edge is 0.13 eV above one group's measured value, and the barrier for holes is 0.88 eV above one group's measured value. This design may miss by another amount.", "quench_ps": 13.8, "partly_crystallised": false, "strongest_bragg_peak_of_the_cations": 0.204, "barriers_ev": {"electrons": 2.451, "holes": 3.367}, "r2scan_gap_at_one_k_point_ev": 3.122, "largest_force_left_ev_angstrom": 0.098, "structure_from_learned_potential": {"lattice_angstrom": [[9.228, 5.328, 0.0], [-9.228, 5.328, 0.0], [0.0, 0.0, 45.659]], "sites_fractional": [["Si", 0.9933, 0.4977, 0.5992], ["Si", 0.1614, 0.8357, 0.5997], ["Si", 0.9941, 0.9988, 0.5997], ["Si", 0.1619, 0.3366, 0.6005], ["Si", 0.3267, 0.6658, 0.5991], ["Si", 0.329, 0.1652, 0.5996], ["Si", 0.4915, 0.4977, 0.5992], ["Si", 0.6624, 0.8309, 0.6004], ["Si", 0.4929, 0.0001, 0.601], ["Si", 0.6581, 0.337, 0.6016], ["Si", 0.8291, 0.6633, 0.6005], ["Si", 0.8264, 0.1641, 0.6009], ["C", 0.1602, 0.6671, 0.5863], ["C", 0.3284, 0.9995, 0.5858], ["C", 0.1627, 0.1685, 0.5876], ["C", 0.3274, 0.5003, 0.5855], ["C", 0.4958, 0.8335, 0.5874], ["C", 0.4937, 0.3318, 0.5857], ["C", 0.6628, 0.6643, 0.5869], ["C", 0.8278, 0.999, 0.5865], ["C", 0.6609, 0.1684, 0.5881], ["C", 0.8277, 0.4974, 0.5868], ["C", 0.9942, 0.8316, 0.586], ["C", 0.9939, 0.331, 0.5864], ["Si", 0.1654, 0.6669, 0.5449], ["Si", 0.3327, 1.0, 0.5448], ["Si", 0.1662, 0.1675, 0.5454], ["Si", 0.3322, 0.4998, 0.5447], ["Si", 0.4994, 0.8335, 0.5454], ["Si", 0.4991, 0.3327, 0.5449], ["Si", 0.6664, 0.6665, 0.5453], ["Si", 0.8322, 0.9998, 0.5452], ["Si", 0.6657, 0.1673, 0.5458], ["Si", 0.8322, 0.4993, 0.5451], ["Si", 0.9989, 0.8327, 0.545], ["Si", 0.9989, 0.3326, 0.5451], ["C", 0.1667, 0.5, 0.5314], ["C", 0.3333, 0.8333, 0.5314], ["C", 0.1667, 1.0, 0.5314], ["C", 0.3333, 0.3333, 0.5314], ["C", 0.5, 0.6667, 0.5314], ["C", 0.5, 0.1667, 0.5314], ["C", 0.6667, 0.5, 0.5314], ["C", 0.8333, 0.8333, 0.5314], ["C", 0.6667, 1.0, 0.5314], ["C", 0.8333, 0.3333, 0.5314], ["C", 0.0, 0.6667, 0.5314], ["C", 0.0, 0.1667, 0.5314], ["Si", 0.1667, 0.5, 0.4899], ["Si", 0.3333, 0.8333, 0.4899], ["Si", 0.1667, 1.0, 0.4899], ["Si", 0.3333, 0.3333, 0.4899], ["Si", 0.5, 0.6667, 0.4899], ["Si", 0.5, 0.1667, 0.4899], ["Si", 0.6667, 0.5, 0.4899], ["Si", 0.8333, 0.8333, 0.4899], ["Si", 0.6667, 1.0, 0.4899], ["Si", 0.8333, 0.3333, 0.4899], ["Si", 0.0, 0.6667, 0.4899], ["Si", 0.0, 0.1667, 0.4899], ["C", 0.1667, 0.6667, 0.4761], ["C", 0.3333, 0.0, 0.4761], ["C", 0.1667, 0.1667, 0.4761], ["C", 0.3333, 0.5, 0.4761], ["C", 0.5, 0.8333, 0.4761], ["C", 0.5, 0.3333, 0.4761], ["C", 0.6667, 0.6667, 0.4761], ["C", 0.8333, 0.0, 0.4761], ["C", 0.6667, 0.1667, 0.4761], ["C", 0.8333, 0.5, 0.4761], ["C", 0.0, 0.8333, 0.4761], ["C", 0.0, 0.3333, 0.4761], ["Si", 0.1667, 0.6667, 0.4347], ["Si", 0.3333, 0.0, 0.4347], ["Si", 0.1667, 0.1667, 0.4347], ["Si", 0.3333, 0.5, 0.4347], ["Si", 0.5, 0.8333, 0.4347], ["Si", 0.5, 0.3333, 0.4347], ["Si", 0.6667, 0.6667, 0.4347], ["Si", 0.8333, 0.0, 0.4347], ["Si", 0.6667, 0.1667, 0.4347], ["Si", 0.8333, 0.5, 0.4347], ["Si", 0.0, 0.8333, 0.4347], ["Si", 0.0, 0.3333, 0.4347], ["C", 1.0, 0.5, 0.4211], ["C", 0.1667, 0.8333, 0.4211], ["C", 0.0, 0.0, 0.4211], ["C", 0.1667, 0.3333, 0.4211], ["C", 0.3333, 0.6667, 0.4211], ["C", 0.3333, 0.1667, 0.4211], ["C", 0.5, 0.5, 0.4211], ["C", 0.6667, 0.8333, 0.4211], ["C", 0.5, 1.0, 0.4211], ["C", 0.6667, 0.3333, 0.4211], ["C", 0.8333, 0.6667, 0.4211], ["C", 0.8333, 0.1667, 0.4211], ["Si", 1.0, 0.5, 0.3796], ["Si", 0.1667, 0.8333, 0.3796], ["Si", 0.0, 0.0, 0.3796], ["Si", 0.1667, 0.3333, 0.3796], ["Si", 0.3333, 0.6667, 0.3796], ["Si", 0.3333, 0.1667, 0.3796], ["Si", 0.5, 0.5, 0.3796], ["Si", 0.6667, 0.8333, 0.3796], ["Si", 0.5, 1.0, 0.3796], ["Si", 0.6667, 0.3333, 0.3796], ["Si", 0.8333, 0.6667, 0.3796], ["Si", 0.8333, 0.1667, 0.3796], ["C", 0.1667, 0.6667, 0.3658], ["C", 0.3333, 0.0, 0.3658], ["C", 0.1667, 0.1667, 0.3658], ["C", 0.3333, 0.5, 0.3658], ["C", 0.5, 0.8333, 0.3658], ["C", 0.5, 0.3333, 0.3658], ["C", 0.6667, 0.6667, 0.3658], ["C", 0.8333, 0.0, 0.3658], ["C", 0.6667, 0.1667, 0.3658], ["C", 0.8333, 0.5, 0.3658], ["C", 0.0, 0.8333, 0.3658], ["C", 0.0, 0.3333, 0.3658], ["H", 0.1667, 0.6667, 0.3424], ["H", 0.3333, 0.0, 0.3424], ["H", 0.1667, 0.1667, 0.3424], ["H", 0.3333, 0.5, 0.3424], ["H", 0.5, 0.8333, 0.3424], ["H", 0.5, 0.3333, 0.3424], ["H", 0.6667, 0.6667, 0.3424], ["H", 0.8333, 0.0, 0.3424], ["H", 0.6667, 0.1667, 0.3424], ["H", 0.8333, 0.5, 0.3424], ["H", 0.0, 0.8333, 0.3424], ["H", 0.0, 0.3333, 0.3424], ["Si", 0.9999, 0.5033, 0.0005], ["Si", 0.1717, 0.8335, 0.0004], ["Si", 0.0132, 0.0055, 0.9972], ["Si", 0.1741, 0.3433, 0.9983], ["Si", 0.3367, 0.6714, 0.0021], ["Si", 0.3461, 0.1783, 0.9978], ["Si", 0.5, 0.5081, 1.0], ["Si", 0.6713, 0.8364, 0.0011], ["Si", 0.5026, 0.0016, 0.0004], ["Si", 0.6739, 0.3435, 0.0017], ["Si", 0.8376, 0.6715, 0.0019], ["Si", 0.835, 0.162, 0.9978], ["C", 0.1681, 0.6672, 0.0146], ["C", 0.3366, 0.0058, 0.0128], ["C", 0.1749, 0.1744, 0.0112], ["C", 0.3349, 0.5038, 0.0152], ["C", 0.5043, 0.8371, 0.0147], ["C", 0.5052, 0.3416, 0.0136], ["C", 0.6689, 0.6694, 0.014], ["C", 0.8423, 0.0023, 0.013], ["C", 0.6715, 0.1707, 0.0125], ["C", 0.8384, 0.5058, 0.0161], ["C", 0.0063, 0.8389, 0.0132], ["C", 0.0011, 0.3336, 0.0113], ["Si", 0.1664, 0.6665, 0.0556], ["Si", 0.3338, 0.0015, 0.0547], ["Si", 0.1681, 0.1681, 0.054], ["Si", 0.3333, 0.5001, 0.0557], ["Si", 0.5007, 0.8339, 0.0556], ["Si", 0.5003, 0.3347, 0.0551], ["Si", 0.6665, 0.6667, 0.0554], ["Si", 0.8357, 0.0007, 0.0547], ["Si", 0.6679, 0.1672, 0.0547], ["Si", 0.8342, 0.5009, 0.0562], ["Si", 0.0012, 0.8349, 0.0549], ["Si", 0.0, 0.3329, 0.0542], ["C", 0.1667, 0.5, 0.0688], ["C", 0.3333, 0.8333, 0.0688], ["C", 0.1667, 1.0, 0.0688], ["C", 0.3333, 0.3333, 0.0688], ["C", 0.5, 0.6667, 0.0688], ["C", 0.5, 0.1667, 0.0688], ["C", 0.6667, 0.5, 0.0688], ["C", 0.8333, 0.8333, 0.0688], ["C", 0.6667, 1.0, 0.0688], ["C", 0.8333, 0.3333, 0.0688], ["C", 0.0, 0.6667, 0.0688], ["C", 0.0, 0.1667, 0.0688], ["Si", 0.1667, 0.5, 0.1103], ["Si", 0.3333, 0.8333, 0.1103], ["Si", 0.1667, 1.0, 0.1103], ["Si", 0.3333, 0.3333, 0.1103], ["Si", 0.5, 0.6667, 0.1103], ["Si", 0.5, 0.1667, 0.1103], ["Si", 0.6667, 0.5, 0.1103], ["Si", 0.8333, 0.8333, 0.1103], ["Si", 0.6667, 1.0, 0.1103], ["Si", 0.8333, 0.3333, 0.1103], ["Si", 0.0, 0.6667, 0.1103], ["Si", 0.0, 0.1667, 0.1103], ["C", 0.1667, 0.6667, 0.1241], ["C", 0.3333, 0.0, 0.1241], ["C", 0.1667, 0.1667, 0.1241], ["C", 0.3333, 0.5, 0.1241], ["C", 0.5, 0.8333, 0.1241], ["C", 0.5, 0.3333, 0.1241], ["C", 0.6667, 0.6667, 0.1241], ["C", 0.8333, 0.0, 0.1241], ["C", 0.6667, 0.1667, 0.1241], ["C", 0.8333, 0.5, 0.1241], ["C", 0.0, 0.8333, 0.1241], ["C", 0.0, 0.3333, 0.1241], ["Si", 0.1667, 0.6667, 0.1654], ["Si", 0.3333, 0.0, 0.1654], ["Si", 0.1667, 0.1667, 0.1654], ["Si", 0.3333, 0.5, 0.1654], ["Si", 0.5, 0.8333, 0.1654], ["Si", 0.5, 0.3333, 0.1654], ["Si", 0.6667, 0.6667, 0.1654], ["Si", 0.8333, 0.0, 0.1654], ["Si", 0.6667, 0.1667, 0.1654], ["Si", 0.8333, 0.5, 0.1654], ["Si", 0.0, 0.8333, 0.1654], ["Si", 0.0, 0.3333, 0.1654], ["C", 1.0, 0.5, 0.1791], ["C", 0.1667, 0.8333, 0.1791], ["C", 0.0, 0.0, 0.1791], ["C", 0.1667, 0.3333, 0.1791], ["C", 0.3333, 0.6667, 0.1791], ["C", 0.3333, 0.1667, 0.1791], ["C", 0.5, 0.5, 0.1791], ["C", 0.6667, 0.8333, 0.1791], ["C", 0.5, 1.0, 0.1791], ["C", 0.6667, 0.3333, 0.1791], ["C", 0.8333, 0.6667, 0.1791], ["C", 0.8333, 0.1667, 0.1791], ["Si", 1.0, 0.5, 0.2206], ["Si", 0.1667, 0.8333, 0.2206], ["Si", 0.0, 0.0, 0.2206], ["Si", 0.1667, 0.3333, 0.2206], ["Si", 0.3333, 0.6667, 0.2206], ["Si", 0.3333, 0.1667, 0.2206], ["Si", 0.5, 0.5, 0.2206], ["Si", 0.6667, 0.8333, 0.2206], ["Si", 0.5, 1.0, 0.2206], ["Si", 0.6667, 0.3333, 0.2206], ["Si", 0.8333, 0.6667, 0.2206], ["Si", 0.8333, 0.1667, 0.2206], ["C", 0.1667, 0.6667, 0.2344], ["C", 0.3333, 0.0, 0.2344], ["C", 0.1667, 0.1667, 0.2344], ["C", 0.3333, 0.5, 0.2344], ["C", 0.5, 0.8333, 0.2344], ["C", 0.5, 0.3333, 0.2344], ["C", 0.6667, 0.6667, 0.2344], ["C", 0.8333, 0.0, 0.2344], ["C", 0.6667, 0.1667, 0.2344], ["C", 0.8333, 0.5, 0.2344], ["C", 0.0, 0.8333, 0.2344], ["C", 0.0, 0.3333, 0.2344], ["H", 0.1667, 0.6667, 0.2578], ["H", 0.3333, 0.0, 0.2578], ["H", 0.1667, 0.1667, 0.2578], ["H", 0.3333, 0.5, 0.2578], ["H", 0.5, 0.8333, 0.2578], ["H", 0.5, 0.3333, 0.2578], ["H", 0.6667, 0.6667, 0.2578], ["H", 0.8333, 0.0, 0.2578], ["H", 0.6667, 0.1667, 0.2578], ["H", 0.8333, 0.5, 0.2578], ["H", 0.0, 0.8333, 0.2578], ["H", 0.0, 0.3333, 0.2578], ["O", 0.1531, 0.5388, 0.6829], ["O", 0.5318, 0.058, 0.8811], ["Si", 0.5252, 0.5594, 0.7015], ["O", 0.4805, 0.9704, 0.8328], ["Si", 0.1796, 0.8024, 0.9305], ["O", 0.8078, 0.8426, 0.684], ["O", 0.0305, 0.1828, 0.847], ["Hf", 0.195, 0.0124, 0.787], ["O", 0.6481, 0.3648, 0.6369], ["O", 0.9132, 0.1836, 0.6903], ["Si", 0.472, 0.2584, 0.9317], ["O", 0.3787, 0.4178, 0.6919], ["O", 0.6282, 0.9676, 0.921], ["O", 0.0529, 0.3621, 0.7329], ["Si", 0.4439, 0.8939, 0.8002], ["O", 0.5487, 0.5931, 0.7356], ["O", 0.7358, 0.8361, 0.7632], ["O", 0.1135, 0.6334, 0.7325], ["O", 0.3369, 0.5626, 0.9154], ["Hf", 0.7293, 0.5193, 0.8096], ["Si", 0.9839, 0.4654, 0.7381], ["O", 0.0977, 0.0647, 0.8967], ["O", 0.3385, 0.4554, 0.8268], ["O", 0.5769, 0.19, 0.9292], ["Si", 0.024, 0.3288, 0.8541], ["O", 0.2919, 0.2181, 0.8541], ["Si", 0.9323, 0.0278, 0.8303], ["O", 0.145, 0.6509, 0.9152], ["O", 0.2888, 0.824, 0.6914], ["Si", 0.7727, 0.1439, 0.6707], ["O", 0.1778, 0.8157, 0.9655], ["O", 0.2993, 0.6472, 0.6347], ["O", 0.2044, 0.0216, 0.7443], ["O", 0.7554, 0.3179, 0.8153], ["Si", 0.6488, 0.6618, 0.764], ["O", 0.8522, 0.0975, 0.7466], ["O", 0.3351, 0.6643, 0.9663], ["Si", 0.5128, 0.0172, 0.9302], ["O", 0.68, 0.4025, 0.8723], ["O", 0.99, 0.9887, 0.6349], ["Si", 0.2397, 0.6069, 0.8938], ["O", 0.0547, 0.8386, 0.9208], ["O", 0.8412, 0.662, 0.9662], ["O", 0.5893, 0.9656, 0.7792], ["Si", 0.3388, 0.5297, 0.9501], ["O", 0.7478, 0.5898, 0.7688], ["Hf", 0.3244, 0.9815, 0.6646], ["O", 0.478, 0.5236, 0.9645], ["O", 0.1125, 0.1657, 0.7174], ["Si", 0.1588, 0.507, 0.649], ["O", 0.8234, 0.1572, 0.6365], ["Si", 0.9285, 0.4331, 0.8059], ["O", 0.3169, 0.9223, 0.7894], ["Si", 0.4501, 0.6243, 0.8188], ["O", 0.3663, 0.1596, 0.6943], ["O", 0.55, 0.708, 0.8471], ["O", 0.5551, 0.4261, 0.9209], ["Si", 0.8373, 0.5184, 0.9524], ["O", 0.5458, 0.6087, 0.7929], ["O", 0.8555, 0.9448, 0.9219], ["Hf", 0.9612, 0.8342, 0.6625], ["O", 0.9263, 0.4295, 0.7709], ["O", 0.6608, 0.8231, 0.6358], ["O", 0.8619, 0.2707, 0.8675], ["Si", 0.3641, 0.3154, 0.8252], ["O", 0.8221, 0.9201, 0.8558], ["O", 0.3351, 0.1627, 0.6361], ["O", 0.5326, 0.3627, 0.8238], ["O", 0.6931, 0.3797, 0.9666], ["Si", 0.2061, 0.0869, 0.7126], ["O", 0.6424, 0.5059, 0.6874], ["Si", 0.7535, 0.9901, 0.7731], ["O", 0.9394, 0.5813, 0.8159], ["O", 0.8398, 0.6565, 0.6365], ["O", 0.0304, 0.9718, 0.8138], ["O", 0.3847, 0.7213, 0.8056], ["O", 0.0404, 0.3971, 0.8214], ["O", 0.261, 0.9655, 0.8658], ["O", 0.9752, 0.5065, 0.9647], ["Si", 0.7129, 0.7462, 0.857], ["O", 0.0031, 0.4932, 0.6361], ["Hf", 0.806, 0.4684, 0.675], ["O", 0.4702, 0.4821, 0.6342], ["Hf", 0.6728, 0.2319, 0.856], ["O", 0.344, 0.9164, 0.9199], ["O", 0.9992, 0.67, 0.6825], ["Si", 0.7499, 0.9735, 0.9426], ["O", 0.8358, 0.0472, 0.8044], ["O", 0.4982, 0.9863, 0.9656], ["O", 0.2936, 0.2156, 0.7963], ["O", 0.1617, 0.8531, 0.636], ["Hf", 0.4603, 0.3397, 0.6627], ["Si", 0.0157, 0.9666, 0.9257], ["O", 0.8316, 0.5311, 0.9177], ["O", 0.6531, 0.9787, 0.6793], ["Si", 0.692, 0.5093, 0.8987], ["Si", 0.1433, 0.6745, 0.6981], ["O", 0.3315, 0.7525, 0.8727], ["O", 0.0425, 0.0118, 0.9612], ["O", 0.3775, 0.2061, 0.9622], ["O", 0.1298, 0.9605, 0.6878], ["O", 0.7128, 0.2515, 0.6764], ["O", 0.1586, 0.3626, 0.6366], ["O", 0.5304, 0.6959, 0.6853], ["O", 0.8593, 0.4396, 0.715], ["O", 0.1414, 0.4591, 0.875], ["Si", 0.3918, 0.9248, 0.8652], ["Si", 0.248, 0.1023, 0.8801], ["O", 0.6761, 0.8394, 0.9656], ["O", 0.7726, 0.686, 0.8321], ["O", 0.4741, 0.9983, 0.6365], ["O", 0.8244, 0.1267, 0.962], ["Si", 0.9799, 0.1967, 0.7225], ["Si", 0.6636, 0.8372, 0.6711], ["O", 0.3587, 0.1789, 0.906], ["O", 0.7052, 0.66, 0.8873], ["O", 0.1984, 0.3776, 0.9625]]}, "structure_after_r2scan": {"lattice_angstrom": [[9.228, 5.328, 0.0], [-9.228, 5.328, 0.0], [0.0, 0.0, 45.659]], "sites_fractional": [["Si", 0.9938, 0.4956, 0.599], ["Si", 0.162, 0.8335, 0.5996], ["Si", 0.9944, 0.9965, 0.5999], ["Si", 0.1623, 0.3342, 0.6002], ["Si", 0.3272, 0.6638, 0.599], ["Si", 0.3295, 0.163, 0.5996], ["Si", 0.4919, 0.4956, 0.5993], ["Si", 0.6625, 0.8285, 0.6005], ["Si", 0.494, 0.9979, 0.6008], ["Si", 0.6596, 0.3348, 0.6013], ["Si", 0.8298, 0.6613, 0.6004], ["Si", 0.8273, 0.1616, 0.6008], ["C", 0.1607, 0.6653, 0.5862], ["C", 0.3291, 0.9976, 0.5858], ["C", 0.163, 0.1664, 0.5876], ["C", 0.3283, 0.4986, 0.5855], ["C", 0.4963, 0.8314, 0.5873], ["C", 0.4945, 0.3301, 0.5858], ["C", 0.663, 0.6624, 0.587], ["C", 0.828, 0.9967, 0.5865], ["C", 0.662, 0.1665, 0.588], ["C", 0.8287, 0.4959, 0.5866], ["C", 0.9949, 0.8301, 0.5861], ["C", 0.9941, 0.329, 0.5864], ["Si", 0.1654, 0.6666, 0.5449], ["Si", 0.3327, 0.9997, 0.5449], ["Si", 0.1662, 0.1671, 0.5454], ["Si", 0.3324, 0.4996, 0.5447], ["Si", 0.4995, 0.833, 0.5454], ["Si", 0.4992, 0.3324, 0.5449], ["Si", 0.6663, 0.666, 0.5454], ["Si", 0.8322, 0.9992, 0.5453], ["Si", 0.6658, 0.1669, 0.5458], ["Si", 0.8325, 0.499, 0.5451], ["Si", 0.9989, 0.8324, 0.545], ["Si", 0.9988, 0.3322, 0.5451], ["C", 0.1667, 0.5, 0.5314], ["C", 0.3333, 0.8333, 0.5314], ["C", 0.1667, 1.0, 0.5314], ["C", 0.3333, 0.3333, 0.5314], ["C", 0.5, 0.6667, 0.5314], ["C", 0.5, 0.1667, 0.5314], ["C", 0.6667, 0.5, 0.5314], ["C", 0.8333, 0.8333, 0.5314], ["C", 0.6667, 1.0, 0.5314], ["C", 0.8333, 0.3333, 0.5314], ["C", 0.0, 0.6667, 0.5314], ["C", 0.0, 0.1667, 0.5314], ["Si", 0.1667, 0.5, 0.4899], ["Si", 0.3333, 0.8333, 0.4899], ["Si", 0.1667, 1.0, 0.4899], ["Si", 0.3333, 0.3333, 0.4899], ["Si", 0.5, 0.6667, 0.4899], ["Si", 0.5, 0.1667, 0.4899], ["Si", 0.6667, 0.5, 0.4899], ["Si", 0.8333, 0.8333, 0.4899], ["Si", 0.6667, 1.0, 0.4899], ["Si", 0.8333, 0.3333, 0.4899], ["Si", 0.0, 0.6667, 0.4899], ["Si", 0.0, 0.1667, 0.4899], ["C", 0.1667, 0.6667, 0.4761], ["C", 0.3333, 0.0, 0.4761], ["C", 0.1667, 0.1667, 0.4761], ["C", 0.3333, 0.5, 0.4761], ["C", 0.5, 0.8333, 0.4761], ["C", 0.5, 0.3333, 0.4761], ["C", 0.6667, 0.6667, 0.4761], ["C", 0.8333, 0.0, 0.4761], ["C", 0.6667, 0.1667, 0.4761], ["C", 0.8333, 0.5, 0.4761], ["C", 0.0, 0.8333, 0.4761], ["C", 0.0, 0.3333, 0.4761], ["Si", 0.1667, 0.6667, 0.4347], ["Si", 0.3333, 0.0, 0.4347], ["Si", 0.1667, 0.1667, 0.4347], ["Si", 0.3333, 0.5, 0.4347], ["Si", 0.5, 0.8333, 0.4347], ["Si", 0.5, 0.3333, 0.4347], ["Si", 0.6667, 0.6667, 0.4347], ["Si", 0.8333, 0.0, 0.4347], ["Si", 0.6667, 0.1667, 0.4347], ["Si", 0.8333, 0.5, 0.4347], ["Si", 0.0, 0.8333, 0.4347], ["Si", 0.0, 0.3333, 0.4347], ["C", 1.0, 0.5, 0.4211], ["C", 0.1667, 0.8333, 0.4211], ["C", 0.0, 0.0, 0.4211], ["C", 0.1667, 0.3333, 0.4211], ["C", 0.3333, 0.6667, 0.4211], ["C", 0.3333, 0.1667, 0.4211], ["C", 0.5, 0.5, 0.4211], ["C", 0.6667, 0.8333, 0.4211], ["C", 0.5, 1.0, 0.4211], ["C", 0.6667, 0.3333, 0.4211], ["C", 0.8333, 0.6667, 0.4211], ["C", 0.8333, 0.1667, 0.4211], ["Si", 1.0, 0.5, 0.3796], ["Si", 0.1667, 0.8333, 0.3796], ["Si", 0.0, 0.0, 0.3796], ["Si", 0.1667, 0.3333, 0.3796], ["Si", 0.3333, 0.6667, 0.3796], ["Si", 0.3333, 0.1667, 0.3796], ["Si", 0.5, 0.5, 0.3796], ["Si", 0.6667, 0.8333, 0.3796], ["Si", 0.5, 1.0, 0.3796], ["Si", 0.6667, 0.3333, 0.3796], ["Si", 0.8333, 0.6667, 0.3796], ["Si", 0.8333, 0.1667, 0.3796], ["C", 0.1667, 0.6667, 0.3658], ["C", 0.3333, 0.0, 0.3658], ["C", 0.1667, 0.1667, 0.3658], ["C", 0.3333, 0.5, 0.3658], ["C", 0.5, 0.8333, 0.3658], ["C", 0.5, 0.3333, 0.3658], ["C", 0.6667, 0.6667, 0.3658], ["C", 0.8333, 0.0, 0.3658], ["C", 0.6667, 0.1667, 0.3658], ["C", 0.8333, 0.5, 0.3658], ["C", 0.0, 0.8333, 0.3658], ["C", 0.0, 0.3333, 0.3658], ["H", 0.1667, 0.6667, 0.3424], ["H", 0.3333, 0.0, 0.3424], ["H", 0.1667, 0.1667, 0.3424], ["H", 0.3333, 0.5, 0.3424], ["H", 0.5, 0.8333, 0.3424], ["H", 0.5, 0.3333, 0.3424], ["H", 0.6667, 0.6667, 0.3424], ["H", 0.8333, 0.0, 0.3424], ["H", 0.6667, 0.1667, 0.3424], ["H", 0.8333, 0.5, 0.3424], ["H", 0.0, 0.8333, 0.3424], ["H", 0.0, 0.3333, 0.3424], ["Si", 0.0009, 0.5019, 0.0008], ["Si", 0.1719, 0.8317, 0.0003], ["Si", 0.0131, 0.0032, 0.9972], ["Si", 0.1736, 0.3409, 0.9987], ["Si", 0.3367, 0.6695, 0.0021], ["Si", 0.3462, 0.1757, 0.9978], ["Si", 0.5003, 0.506, 0.0003], ["Si", 0.6716, 0.8351, 0.001], ["Si", 0.5026, 0.9998, 0.0013], ["Si", 0.6741, 0.3408, 0.0017], ["Si", 0.8372, 0.6695, 0.0021], ["Si", 0.835, 0.1602, 0.9979], ["C", 0.1687, 0.6662, 0.0147], ["C", 0.3364, 0.004, 0.013], ["C", 0.1751, 0.1724, 0.0111], ["C", 0.335, 0.5022, 0.0154], ["C", 0.5045, 0.8353, 0.0148], ["C", 0.5054, 0.3396, 0.0135], ["C", 0.6691, 0.6684, 0.014], ["C", 0.8425, 0.0008, 0.0131], ["C", 0.6716, 0.1689, 0.0128], ["C", 0.8383, 0.5039, 0.0161], ["C", 0.0064, 0.837, 0.0131], ["C", 0.0011, 0.3319, 0.0115], ["Si", 0.1665, 0.6662, 0.0555], ["Si", 0.3334, 0.0011, 0.0547], ["Si", 0.1682, 0.1676, 0.054], ["Si", 0.3333, 0.4999, 0.0557], ["Si", 0.5007, 0.8333, 0.0556], ["Si", 0.5003, 0.3344, 0.055], ["Si", 0.6665, 0.6665, 0.0553], ["Si", 0.8358, 0.0003, 0.0546], ["Si", 0.6681, 0.1671, 0.0547], ["Si", 0.8342, 0.5006, 0.0562], ["Si", 0.0012, 0.8345, 0.0548], ["Si", 0.9999, 0.3325, 0.0543], ["C", 0.1667, 0.5, 0.0688], ["C", 0.3333, 0.8333, 0.0688], ["C", 0.1667, 1.0, 0.0688], ["C", 0.3333, 0.3333, 0.0688], ["C", 0.5, 0.6667, 0.0688], ["C", 0.5, 0.1667, 0.0688], ["C", 0.6667, 0.5, 0.0688], ["C", 0.8333, 0.8333, 0.0688], ["C", 0.6667, 1.0, 0.0688], ["C", 0.8333, 0.3333, 0.0688], ["C", 0.0, 0.6667, 0.0688], ["C", 0.0, 0.1667, 0.0688], ["Si", 0.1667, 0.5, 0.1103], ["Si", 0.3333, 0.8333, 0.1103], ["Si", 0.1667, 1.0, 0.1103], ["Si", 0.3333, 0.3333, 0.1103], ["Si", 0.5, 0.6667, 0.1103], ["Si", 0.5, 0.1667, 0.1103], ["Si", 0.6667, 0.5, 0.1103], ["Si", 0.8333, 0.8333, 0.1103], ["Si", 0.6667, 1.0, 0.1103], ["Si", 0.8333, 0.3333, 0.1103], ["Si", 0.0, 0.6667, 0.1103], ["Si", 0.0, 0.1667, 0.1103], ["C", 0.1667, 0.6667, 0.1241], ["C", 0.3333, 0.0, 0.1241], ["C", 0.1667, 0.1667, 0.1241], ["C", 0.3333, 0.5, 0.1241], ["C", 0.5, 0.8333, 0.1241], ["C", 0.5, 0.3333, 0.1241], ["C", 0.6667, 0.6667, 0.1241], ["C", 0.8333, 0.0, 0.1241], ["C", 0.6667, 0.1667, 0.1241], ["C", 0.8333, 0.5, 0.1241], ["C", 0.0, 0.8333, 0.1241], ["C", 0.0, 0.3333, 0.1241], ["Si", 0.1667, 0.6667, 0.1654], ["Si", 0.3333, 0.0, 0.1654], ["Si", 0.1667, 0.1667, 0.1654], ["Si", 0.3333, 0.5, 0.1654], ["Si", 0.5, 0.8333, 0.1654], ["Si", 0.5, 0.3333, 0.1654], ["Si", 0.6667, 0.6667, 0.1654], ["Si", 0.8333, 0.0, 0.1654], ["Si", 0.6667, 0.1667, 0.1654], ["Si", 0.8333, 0.5, 0.1654], ["Si", 0.0, 0.8333, 0.1654], ["Si", 0.0, 0.3333, 0.1654], ["C", 1.0, 0.5, 0.1791], ["C", 0.1667, 0.8333, 0.1791], ["C", 0.0, 0.0, 0.1791], ["C", 0.1667, 0.3333, 0.1791], ["C", 0.3333, 0.6667, 0.1791], ["C", 0.3333, 0.1667, 0.1791], ["C", 0.5, 0.5, 0.1791], ["C", 0.6667, 0.8333, 0.1791], ["C", 0.5, 1.0, 0.1791], ["C", 0.6667, 0.3333, 0.1791], ["C", 0.8333, 0.6667, 0.1791], ["C", 0.8333, 0.1667, 0.1791], ["Si", 1.0, 0.5, 0.2206], ["Si", 0.1667, 0.8333, 0.2206], ["Si", 0.0, 0.0, 0.2206], ["Si", 0.1667, 0.3333, 0.2206], ["Si", 0.3333, 0.6667, 0.2206], ["Si", 0.3333, 0.1667, 0.2206], ["Si", 0.5, 0.5, 0.2206], ["Si", 0.6667, 0.8333, 0.2206], ["Si", 0.5, 1.0, 0.2206], ["Si", 0.6667, 0.3333, 0.2206], ["Si", 0.8333, 0.6667, 0.2206], ["Si", 0.8333, 0.1667, 0.2206], ["C", 0.1667, 0.6667, 0.2344], ["C", 0.3333, 0.0, 0.2344], ["C", 0.1667, 0.1667, 0.2344], ["C", 0.3333, 0.5, 0.2344], ["C", 0.5, 0.8333, 0.2344], ["C", 0.5, 0.3333, 0.2344], ["C", 0.6667, 0.6667, 0.2344], ["C", 0.8333, 0.0, 0.2344], ["C", 0.6667, 0.1667, 0.2344], ["C", 0.8333, 0.5, 0.2344], ["C", 0.0, 0.8333, 0.2344], ["C", 0.0, 0.3333, 0.2344], ["H", 0.1667, 0.6667, 0.2578], ["H", 0.3333, 0.0, 0.2578], ["H", 0.1667, 0.1667, 0.2578], ["H", 0.3333, 0.5, 0.2578], ["H", 0.5, 0.8333, 0.2578], ["H", 0.5, 0.3333, 0.2578], ["H", 0.6667, 0.6667, 0.2578], ["H", 0.8333, 0.0, 0.2578], ["H", 0.6667, 0.1667, 0.2578], ["H", 0.8333, 0.5, 0.2578], ["H", 0.0, 0.8333, 0.2578], ["H", 0.0, 0.3333, 0.2578], ["O", 0.1557, 0.5325, 0.6826], ["O", 0.5355, 0.0589, 0.8755], ["Si", 0.5337, 0.5529, 0.7016], ["O", 0.462, 0.9299, 0.8301], ["Si", 0.1814, 0.7977, 0.9305], ["O", 0.8103, 0.8371, 0.6839], ["O", 0.0294, 0.1758, 0.8466], ["Hf", 0.1967, 0.986, 0.7862], ["O", 0.6516, 0.3604, 0.6369], ["O", 0.9168, 0.1733, 0.6897], ["Si", 0.4719, 0.2515, 0.9313], ["O", 0.3866, 0.4104, 0.6926], ["O", 0.6277, 0.9649, 0.921], ["O", 0.0622, 0.3553, 0.7312], ["Si", 0.4401, 0.8638, 0.7973], ["O", 0.5623, 0.5849, 0.7357], ["O", 0.746, 0.8301, 0.7629], ["O", 0.1202, 0.6271, 0.7321], ["O", 0.3369, 0.554, 0.9158], ["Hf", 0.7435, 0.516, 0.8081], ["Si", 0.9925, 0.4577, 0.7369], ["O", 0.1001, 0.0557, 0.8962], ["O", 0.3547, 0.4332, 0.823], ["O", 0.5763, 0.1821, 0.928], ["Si", 0.0259, 0.3239, 0.8538], ["O", 0.2939, 0.2019, 0.8528], ["Si", 0.9363, 0.0215, 0.8293], ["O", 0.1478, 0.6464, 0.9152], ["O", 0.2925, 0.8185, 0.6909], ["Si", 0.7759, 0.1372, 0.6704], ["O", 0.1807, 0.8139, 0.9654], ["O", 0.2991, 0.6444, 0.6346], ["O", 0.2083, 0.0094, 0.7439], ["O", 0.7733, 0.3262, 0.8144], ["Si", 0.6709, 0.6573, 0.7628], ["O", 0.8562, 0.0918, 0.7461], ["O", 0.3347, 0.6596, 0.9663], ["Si", 0.5121, 0.0108, 0.9318], ["O", 0.6868, 0.4073, 0.8735], ["O", 0.9909, 0.9843, 0.6351], ["Si", 0.242, 0.5999, 0.8941], ["O", 0.055, 0.8327, 0.921], ["O", 0.8389, 0.6569, 0.9665], ["O", 0.5908, 0.9505, 0.7779], ["Si", 0.338, 0.5241, 0.9506], ["O", 0.7781, 0.5948, 0.767], ["Hf", 0.3272, 0.976, 0.6642], ["O", 0.4776, 0.5191, 0.9648], ["O", 0.1153, 0.1547, 0.718], ["Si", 0.1601, 0.503, 0.6486], ["O", 0.8262, 0.1524, 0.6363], ["Si", 0.9457, 0.4356, 0.8045], ["O", 0.3089, 0.8841, 0.7856], ["Si", 0.4643, 0.6034, 0.8164], ["O", 0.3697, 0.1519, 0.6943], ["O", 0.556, 0.6888, 0.8452], ["O", 0.5555, 0.4204, 0.9214], ["Si", 0.8388, 0.5151, 0.953], ["O", 0.5762, 0.5928, 0.7931], ["O", 0.8591, 0.9463, 0.9218], ["Hf", 0.9643, 0.8301, 0.6621], ["O", 0.9386, 0.4167, 0.7699], ["O", 0.6599, 0.8175, 0.6359], ["O", 0.8641, 0.2724, 0.8661], ["Si", 0.3788, 0.2925, 0.8242], ["O", 0.8254, 0.9085, 0.854], ["O", 0.3365, 0.158, 0.6361], ["O", 0.5488, 0.3393, 0.825], ["O", 0.6955, 0.373, 0.9664], ["Si", 0.2105, 0.0784, 0.7126], ["O", 0.6497, 0.5016, 0.687], ["Si", 0.7575, 0.9826, 0.7723], ["O", 0.9578, 0.5877, 0.8118], ["O", 0.8422, 0.6533, 0.6363], ["O", 0.0363, 0.9672, 0.8126], ["O", 0.3972, 0.6931, 0.8008], ["O", 0.0538, 0.3994, 0.8216], ["O", 0.2603, 0.9506, 0.8658], ["O", 0.978, 0.506, 0.9651], ["Si", 0.719, 0.735, 0.8571], ["O", 0.0031, 0.4894, 0.6361], ["Hf", 0.8127, 0.4633, 0.6743], ["O", 0.4708, 0.477, 0.6345], ["Hf", 0.6756, 0.242, 0.8545], ["O", 0.347, 0.9124, 0.92], ["O", 0.0034, 0.6648, 0.6824], ["Si", 0.7518, 0.9725, 0.9425], ["O", 0.8386, 0.0401, 0.8036], ["O", 0.4988, 0.9837, 0.9666], ["O", 0.3152, 0.1874, 0.7958], ["O", 0.1628, 0.8492, 0.6358], ["Hf", 0.4643, 0.3346, 0.6621], ["Si", 0.0173, 0.9623, 0.9257], ["O", 0.8345, 0.5303, 0.9184], ["O", 0.6548, 0.9725, 0.6792], ["Si", 0.6944, 0.5093, 0.9], ["Si", 0.1475, 0.6691, 0.6978], ["O", 0.3393, 0.7452, 0.8737], ["O", 0.044, 0.0083, 0.9611], ["O", 0.379, 0.1997, 0.962], ["O", 0.1324, 0.9535, 0.6877], ["O", 0.7179, 0.2464, 0.6762], ["O", 0.1597, 0.3593, 0.6363], ["O", 0.5344, 0.6886, 0.6859], ["O", 0.8666, 0.4323, 0.7143], ["O", 0.1445, 0.4523, 0.8752], ["Si", 0.3941, 0.9136, 0.8632], ["Si", 0.2498, 0.0894, 0.8796], ["O", 0.6779, 0.8383, 0.9654], ["O", 0.7845, 0.6655, 0.8356], ["O", 0.4769, 0.9946, 0.6363], ["O", 0.825, 0.1247, 0.962], ["Si", 0.9841, 0.1884, 0.7219], ["Si", 0.6652, 0.8306, 0.6712], ["O", 0.3606, 0.1732, 0.9052], ["O", 0.7058, 0.6604, 0.8892], ["O", 0.1971, 0.3732, 0.9628]]}, "definitions": "The barrier for holes is the channel's valence edge less the insulator's, and that for electrons is the insulator's conduction edge less the channel's. By our own rule, the glass's valence edge passes over one filled level for every 20 anions, which in oxides usually puts it 0.2 to 0.7 eV under the highest, and with nitrogen can put it further. Its conduction edge passes over up to as many empty levels that are spread over fewer than ten atoms.", "run_times": ["r²SCAN and HSE06 on the channel's crystal (8 atoms): 8 s on 16 vCPUs (Intel Xeon).", "melt, quench and vibrations of the glass with PET-MAD, 6 runs (105 atoms): 878 to 936 s each on 4 vCPUs (Intel Xeon).", "r²SCAN relaxation of the glass in the DFT code, 6 runs (105 atoms): 92 to 231 s each on 16 vCPUs (AMD EPYC, Intel Xeon).", "levels of the glass in the DFT code, once with HSE06 and twice with dielectric-dependent PBE0, 6 runs (105 atoms): 227 to 608 s each on 16 vCPUs (AMD EPYC, Intel Xeon).", "melt and quench of the insulator on the channel with PET-MAD, 10 runs (285 atoms): 729 to 2,213 s each on 16 vCPUs (AMD EPYC, Intel Xeon).", "r²SCAN relaxation of the stack in the DFT code, 10 runs (381 atoms): 164 to 324 s each on 16 vCPUs (AMD EPYC, Intel Xeon)."]}